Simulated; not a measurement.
{"formula": "BaSnN2", "space_group": "I-42d", "property": "dielectric response", "method": {"name": "r²SCAN perturbation theory, at 0 K", "program": "dft", "known_error": "In our tests against measurements, in r²SCAN, electronic permittivities of main-group and closed-shell compounds were typically 4% too high (65 crystals), and static ones under 20 were 4% off (85, mostly measured at room temperature)."}, "notes": ["The indices and the reflectance, at normal incidence, hold well below the gap and above the vibrations, and the polarisability is by Clausius and Mossotti's relation. A single permittivity is a mean over directions, and the single index and the reflectance follow from the mean electronic permittivity. The principal indices are listed lowest first, and the birefringence is their spread.", "Tensors have x along a and y in the plane of a and b, and a Born tensor is that of the atom at its site's listed position, with a row for each direction of the field.", "The listed frequencies are harmonic, at Γ and transverse, with each degenerate set given once. Stability away from Γ wasn't calculated.", "The static permittivity is for a cell that keeps its shape, so it leaves out any part from a piezoelectric strain.", "The values leave out spin–orbit coupling.", "The remaining notes are on the crystal's structure and ground state.", "The gap in r²SCAN is typically 20 to 30% too narrow, by our tests."], "caution": "Some of these results are doubtful; see the notes after them.", "values": {"static_permittivity": 18.0, "electronic_permittivity": 6.25, "ionic_permittivity": 11.7, "refractive_index": 2.5, "principal_refractive_indices": [2.402, 2.547, 2.547], "birefringence": 0.145, "reflectance_below_the_gap": 0.184, "electronic_polarisability_Å3_per_formula_unit": 11.3, "static_permittivity_tensor": [[17.6, 0, 0], [0, 17.6, 0], [0, 0, 18.7]], "electronic_permittivity_tensor": [[6.49, 0, 0], [0, 6.49, 0], [0, 0, 5.77]], "born_charges_e": [{"site": "Ba", "mean": 2.7, "tensor": [[2.95, 0.05, 0], [-0.05, 2.95, 0], [0, 0, 2.2]]}, {"site": "Sn", "mean": 3.25, "tensor": [[3.42, -0.68, 0], [0.68, 3.42, 0], [0, 0, 2.91]]}, {"site": "N", "mean": -2.97, "tensor": [[-2.98, 0, 0], [0, -3.38, 0.28], [0, 0.61, -2.55]]}], "infrared_active_frequencies_cm-1": [102, 118, 121, 177, 202, 243, 438, 599, 633], "permittivity_that_each_adds": [1.93, 0.4, 2.89, 0.59, 0.8, 2.12, 2.28, 0.27, 0.45], "other_optical_frequencies_cm-1": [98, 199, 241, 447, 491, 681], "highest_polar_longitudinal_frequency_cm-1": 687}, "structure": {"cell": {"a": 6.135, "c": 7.884}, "sites": [["Ba", "4a", 0, 0, 0], ["Sn", "4b", 0, 0, 0.5], ["N", "8d", 0.3362, 0.25, 0.125]], "relaxed_in": "r²SCAN", "starting_structure": "a calculated one from the Alexandria database"}, "ground_state": {"method": "r²SCAN", "program": "dft", "energy_above_hull_meV_per_atom": 82, "magnetic_order": "none"}, "notes_on_the_results": {"notes": ["The k-mesh may be coarse for the vibrations. It wasn't refined further, since a small error in their forces would change the static permittivity by under 4%.", "Of the 11.7 that the ions add to the mean permittivity, 2.89 comes from the vibration at 121 cm⁻¹ (kinetic energy 55% Ba, 35% Sn and 10% N), 2.28 from that at 438 cm⁻¹ (84% N and 16% Sn) and 2.12 from that at 243 cm⁻¹ (82% N and 18% Sn). The lowest vibration that adds 0.1 or more is at 102 cm⁻¹ (52% Ba, 36% Sn and 12% N), and adds 1.93. The polar vibrations' mean frequency, weighted by what each adds and taken over inverse squares, is 153 cm⁻¹.", "The lowest optical vibration's kinetic energy is 100% Ba, and the highest one's 100% N."]}, "run_times": {"this_property": ["r²SCAN DFPT Γ-point phonons, permittivity and Born charges with their ground state (8 atoms, 5×5×5 k-mesh, further k-points of its own for the field's response): 48 s on 16 vCPUs (Intel Xeon)."]}}